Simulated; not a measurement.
{"formula": "BiAlGeO5", "space_group": "C2/c", "property": "band gap", "method": {"name": "HSE06, without phonons or spin–orbit coupling, but for the values that name the coupling", "program": "dft", "known_error": "In our tests on 56 compounds of Tl, Pb or Bi, HSE06 without spin–orbit coupling missed the measured gap by 0.5 eV on average, and was usually too wide."}, "notes": ["HSE06's band edges were sought on its k-mesh, at points where the ground state's bands lie at or near their edges, and where its own levels pointed to a narrower gap. So a place that symmetry doesn't fix is usually taken from those bands, and is only rough.", "The change that spin–orbit coupling makes to the gap is from HSE06 made self-consistent with it.", "In our tests on 16 gaps under 4 eV, HSE06 with the coupling was 0.2 eV narrower than measured on average, and it can be 1 eV narrower in an ionic crystal.", "Coordinates of k are in the reciprocal axes of the conventional cell."], "structure": {"cell": {"a": 6.626, "b": 8.868, "c": 6.948, "beta": 112.59}, "sites": [["Bi", "4e", 0, 0.3092, 0.25], ["Al", "4a", 0, 0, 0], ["Ge", "4e", 0, 0.6778, 0.25], ["O", "4e", 0, 0.0676, 0.25], ["O", "8f", 0.1051, 0.205, 0.6029], ["O", "8f", 0.2002, 0.4322, 0.9319]], "relaxed_in": "r²SCAN", "starting_structure": "a calculated one from the Alexandria database"}, "values": {"band_gap_eV": 3.69, "gap_type": "indirect", "valence_top_at": "Γ", "conduction_bottom_at": "near k = (0.2, 0, −0.22)", "least_direct_gap_eV": 3.73, "least_direct_gap_at": "near k = (0.12, 0, −0.14)", "band_gap_with_spin_orbit_eV": 3.31, "gap_type_with_spin_orbit": "indirect, but nearly direct", "least_direct_gap_with_spin_orbit_eV": 3.33}, "ground_state": {"method": "r²SCAN", "program": "dft", "energy_above_hull_meV_per_atom": 38, "band_gap_eV": 2.96, "band_gap_with_spin_orbit_eV": 2.58, "magnetic_order": "none"}, "notes_on_the_results": {"notes": ["At their nearest, the two edges' k-points lie 0.23 Å⁻¹ apart.", "The remaining notes are on the crystal's structure and ground state.", "Another structure of this formula, one built by analogy with a form of YAlGeO₅, in space group Pbam, lies 25 meV per atom below the crystal."]}, "run_times": {"this_property": ["HSE06 single point with band energies, 2 runs (16 atoms): 11 s (3×3×3 k-mesh, bands at 3 k-points) and 22 s (48 k-points, bands at 5 k-points) on 16 vCPUs (AMD EPYC).", "HSE06+SOC single point with band energies (16 atoms, 3×3×3 k-mesh, bands at 3 k-points): 85 s on 16 vCPUs (AMD EPYC).", "Together these used 31 vCPU-minutes."]}}